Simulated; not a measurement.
{"material": "amorphous Si₆₀Al₃₂Zr₈ oxynitride with 51% N", "nominal_atomic_percent": {"Al": 12.98, "N": 30.32, "O": 29.13, "Si": 24.33, "Zr": 3.24}, "how_its_cells_were_made": "The learned potential PET-MAD-S 1.6 cooled 6 melts of about 99 atoms (starting temperature 3700 to 4200 K) at 82 to 93 K/ps, with its pressure corrected to DFT's, to 45% of their starting temperature, and then to 300 K in a few ps. VASP, in r²SCAN+rVV10 without spin, then relaxed each glass's atoms and volume at 0 K. Springs kept the hot anions from pairing. So fast a quench leaves more disorder than a real glass has, and the composition may really crystallise or unmix.", "cells": 6, "density": {"method": "The volume that VASP's r²SCAN+rVV10 gave after the learned potential's quench.", "known_error": "It was 4% from the measured density (root mean square) in 45 oxide glasses and dense films.", "g_per_cm3": 3.19}, "thermal_conductivity": {"method": "Calculated by the harmonic theory of Allen and Feldman, in r²SCAN+rVV10 without spin, by our plane-wave PAW DFT code. That relaxed each cell's atoms again at its volume, to 0.003 eV/Å, and found its force constants by perturbation theory, at 500 eV and Γ. They were interpolated to 4×4×4 wavevectors, with the long-ranged forces of the Born charges. A mode's diffusivity sums its couplings to the others by the heat flux, and we gave that sum's delta function a Gaussian's standard deviation of 1.6 to 1.7 meV, which is four spacings of the lower half of the modes. The modes have Bose–Einstein statistics, and the structure is frozen at every temperature. Anharmonicity, the long free paths of sound waves, any electrons' heat and a film's interfaces are left out.", "known_error": "It usually reads low, and it failed its check on films. For about 55 bulk oxide glasses at room temperature, it gave a median 0.8 of the measured value, and 0.65 to 1.1 for eight in ten. About a quarter of those were measured as diffusivities, which we multiplied by our own heat capacities. For 19 oxide and nitride films the median was 0.8 too, but that range was 0.5 to 1.6, and it predicted the changes between one laboratory's films no better than assuming none. In–Zn and In–Ga–Zn oxides read 0.45 to 0.75, and no oxide of Hf or Zr could be checked. Other temperatures are nearly unchecked, and the cold values can be much lower still, as Si₃N₄'s was at 100 K.", "numerical_tests": "In tests on three to fourteen oxide cells each, other k-points, a higher cutoff or HSE06 moved the value at 300 K by under 2%. Twice the atoms moved Al₂O₃'s by 2%, and SiO₂'s by −1 ± 8%. VASP's force constants, with our own sum, agreed within 3% in two cells.", "cautions": ["Some of these results are doubtful; see the notes after them."], "at_300_k_w_per_m_k": 1.17, "its_standard_error_over_the_cells": 0.007, "by_cell_at_300_k_w_per_m_k": {"1": 1.18, "2": 1.17, "3": 1.14, "4": 1.19, "5": 1.19, "6": 1.17}, "thermal_diffusivity_at_300_k_mm2_per_s": 0.545, "by_temperature_w_per_m_k": {"100 K": 0.46, "150 K": 0.719, "200 K": 0.916, "250 K": 1.06, "300 K": 1.17, "400 K": 1.32, "500 K": 1.41, "600 K": 1.47}, "notes_on_the_results": {"cautions": ["In cells 1, 2, 4 and 5, halving or doubling the Gaussian changes the value at 100 K by 11 to 14%."]}}, "minimum_thermal_conductivity": {"method": "Cahill and Pohl's formula, for comparison, with the speeds of sound from Voigt's averages of VASP's r²SCAN+rVV10 elastic constants. For those a learned potential proposed how the ions follow a strain.", "known_error": "For about 75 oxides and nitrides, the value at 300 K was a median 1.0 times the measured one, and 0.7 to 1.6 for eight in ten. Such cells' Young's moduli average about a fifth under the measured ones, so the speeds are probably a tenth low.", "longitudinal_and_transverse_speeds_km_per_s": [8.33, 4.69], "at_300_k_w_per_m_k": 1.4, "at_high_temperature_w_per_m_k": 1.9}, "thermodynamics": {"method": "Our harmonic sums over the same r²SCAN+rVV10 modes of our DFT code, at constant volume.", "known_error": "They weren't checked against measurements. They leave out anharmonicity, expansion, the glass transition and the configurational entropy.", "heat_capacity_j_per_g_k": {"100 K": 0.192, "150 K": 0.339, "200 K": 0.47, "250 K": 0.582, "300 K": 0.674, "400 K": 0.809, "500 K": 0.897, "600 K": 0.955}, "vibrational_entropy_at_300_k_j_per_k_and_mole_of_atoms": 12.2, "zero_point_energy_mev_per_atom": 101.0}, "vibrations": {"method": "Our sums over the same harmonic r²SCAN+rVV10 modes and Allen–Feldman diffusivities of our DFT code, with the cells pooled. A participation ratio is 1 where all atoms share a mode's energy equally.", "known_error": "They weren't checked against measurements. In four cells of various glasses, VASP's wavenumbers agreed within about 5 cm⁻¹ (root mean square). So small a cell describes the lowest band poorly, and overstates a localised mode's participation ratio.", "columns": ["per cent of the modes", "their mean diffusivity in mm²/s", "per cent of the conductivity at 300 K", "their mean participation ratio at Γ", "per cent of the infrared intensity at Γ, by the Born charges of every cell"], "by_wavenumber_per_cm": {"0 to 100": [2.1, 1.456, 9.2, 0.2, 0.2], "100 to 200": [10.1, 0.736, 21.7, 0.37, 1.3], "200 to 300": [13.2, 0.629, 22.6, 0.44, 2.7], "300 to 400": [13.6, 0.562, 18.5, 0.47, 5.0], "400 to 500": [11.7, 0.483, 12.0, 0.46, 8.4], "500 to 600": [9.6, 0.393, 6.7, 0.39, 9.3], "600 to 700": [8.7, 0.319, 4.0, 0.36, 9.3], "700 to 800": [7.6, 0.208, 1.8, 0.26, 12.7], "800 to 900": [7.6, 0.216, 1.5, 0.21, 21.4], "900 to 1000": [6.8, 0.224, 1.0, 0.18, 13.8], "1000 to 1100": [6.4, 0.231, 0.8, 0.15, 12.1], "1100 to 1200": [2.4, 0.235, 0.2, 0.09, 3.5], "1200 to 1300": [0.3, 0.026, 0.0, 0.02, 0.3], "1300 to 1400": [0.1, 0.021, 0.0, 0.02, 0.1]}}, "dielectric_response": {"method": "Perturbation theory in r²SCAN+rVV10 by our DFT code, on a shifted 2×2×2 mesh, with the ions' part from the harmonic modes at Γ. One soft mode can dominate that part in a cell, so these are medians over every cell.", "known_error": "These weren't themselves checked against measurements. In 356 oxide cells both constants were a median 2% above those of a method in VASP, whose static constant erred by about 25% against measured oxides. That one was 1.6 to 1.8 times too high for five of nine films with much La or Zr, and only 0.4 to 0.6 of the four highest measured constants, those of Nb₂O₅, SrTa₂O₆, LaLuO₃ and a bismuth borate.", "electronic_dielectric_constant": 3.55, "static_dielectric_constant": 8.68, "mean_born_charges_e": {"Al": 2.81, "N": -2.34, "O": -2.01, "Si": 3.21, "Zr": 4.46}}, "run_times": ["r²SCAN+rVV10 relaxation, perturbation theory with a field and Allen–Feldman sums in our DFT code, 6 runs (96 to 101 atoms): 317 to 387 s each on 16 vCPUs (AMD EPYC)."]}